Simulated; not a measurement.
{"formula": "Lu2WO6", "space_group": "P2/c", "property": "point defect", "of": {"defect": "W on Lu's site", "site": ["Lu", "4g", 0.2963, 0.3167, 0.9213]}, "method": {"name": "HSE06 supercell at one k-point, with the atoms held where r²SCAN left them after a search in PBEsol, and corrected for its size", "program": "VASP 6.6.1, with our DFT code for the band gap and the permittivities, and pydefect 0.10.1 for the correction"}, "notes": ["Where W has a partly filled d or f shell, its levels are less sure, since its structures and spins come from semilocal functionals, and a hybrid too can misplace such a shell.", "Each charge's spin was chosen at a k-point that splits degenerate levels, and in PBEsol unless another came close there, so a higher one may be the true one. Only the nearest neighbours are listed, so longer bonds may be left out.", "The remaining notes are on the crystal's structure and ground state.", "In a wide-gap oxide of Ti, V, Nb, Ta, Mo or W, the gap in r²SCAN is typically 0 to 15% below the measured edge of absorption, by our tests.", "With spin–orbit coupling a gap in r²SCAN is usually too narrow, so it needn't be nearer the real one than the gap without."], "caution": "Some of these results are doubtful; see the notes after them.", "values": {"host_band_gap_eV": 4.71, "stable_charges": [3, 2, 1, 0], "further_charges_may_be_stable": true, "transition_levels": [{"charges": "+3/+2", "above_valence_band_eV": 3.11, "below_conduction_band_eV": 1.6}, {"charges": "+2/+1", "above_valence_band_eV": 3.33, "below_conduction_band_eV": 1.38}, {"charges": "+1/0", "above_valence_band_eV": 3.88, "below_conduction_band_eV": 0.83}]}, "structure": {"cell": {"a": 7.536, "b": 5.258, "c": 11.195, "beta": 104.74}, "sites": [["Lu", "2e", 0, 0.1833, 0.25], ["Lu", "2f", 0.5, 0.2395, 0.25], ["Lu", "4g", 0.2963, 0.3167, 0.9213], ["W", "4g", 0.2213, 0.2438, 0.6132], ["O", "4g", 0.012, 0.142, 0.8863], ["O", "4g", 0.1326, 0.3466, 0.4499], ["O", "4g", 0.2105, 0.4827, 0.2291], ["O", "4g", 0.2894, 0.036, 0.7744], ["O", "4g", 0.3476, 0.0332, 0.0696], ["O", "4g", 0.4396, 0.4588, 0.604]], "relaxed_in": "r²SCAN", "starting_structure": "a measured one from the Crystallography Open Database"}, "ground_state": {"method": "r²SCAN", "program": "our DFT code", "energy_above_hull_meV_per_atom": 0, "magnetic_order": "none"}, "notes_on_the_results": {"notes": ["Charges from +3 to −1 were calculated, in a supercell of 72 atoms whose images lie 9.2 Å apart. There, at one mean-value k-point, away from Γ, VASP relaxed 21 defect structures with PBEsol, and then, with r²SCAN, the best at each charge that the defect held. A relaxation stops, often at its first step in the second functional, once it is predicted to gain under 4 meV more in the first or 8 meV in the second, and that gain is counted. One that runs out of steps may have up to 50 meV left. The size correction (after Kumagai and Oba) uses a static permittivity of 16 to 29 by axis. Of three sites it is on the one that is lowest at a charge of +3, by 0.75 and 1.84 eV in PBEsol. Its other charges were started only there, and on another site its levels may differ.", "VASP then ran HSE06 on five of the defect's structures and on the perfect cell, with the atoms held. Those are the states that were stable in r²SCAN or might become so, with any other spin that lay lowest in PBEsol but that neither of the two could hold, and the hybrid hasn't tested any other charge. The valence-band top is the perfect cell's highest level, moved by r²SCAN's step from its k-point to the true top, and the gap of 4.7 eV is HSE06's by our DFT code. These values leave out spin–orbit coupling, which narrows the ground state's gap by 0.16 eV.", "The study in r²SCAN has these doubts. At a charge of −1, but for the move of the conduction-band bottom to HSE06's, electrons are bound hardly more deeply than in the perfect crystal, if at all, and may lie on the host. So that charge isn't counted. Whether a charge more negative than 0 is stable isn't known, since that turns on an energy that this method can't give. The hybrid ran only on its structures, so a level beside a charge of −1 isn't settled here either.", "As the Fermi level rises through the gap, the defect's charge goes from +3 to +2, then +1, then 0. (+3/+2) lies 3.11 eV above the valence-band top and 1.60 eV below the conduction-band bottom. (+2/+1) lies 3.33 eV above the valence-band top and 1.38 eV below the conduction-band bottom. (+1/0) lies 3.88 eV above the valence-band top and 0.83 eV below the conduction-band bottom. No negative state was found to be stable in the gap (though the crossing (0/−1) lies only 0.48 eV inside the conduction band).", "Counting from the valence-band top, the study from r²SCAN's energies, in the same gap, has (+3/+2) at 3.19 eV; (+2/+1) at 3.33 eV; (+1/0) at 3.96 eV; (0/−1) at 4.56 eV. Not all of that study's levels are settled.", "At a charge of +3, it has 7 O at 1.87 to 2.22 Å, where Lu had 7 O at 2.19 to 2.37 Å. At a charge of +2, with one unpaired electron and 79% of the atoms' spin on one W, it has 7 O at 1.95 to 2.21 Å, where Lu had 7 O at 2.19 to 2.37 Å. At a charge of +1, with two unpaired electrons and 80% of the atoms' spin on one W, it has 7 O at 2.02 to 2.21 Å, where Lu had 7 O at 2.19 to 2.37 Å. At a charge of 0, with one unpaired electron and 87% of the atoms' spin on two W, it has 7 O at 2.04 to 2.20 Å, where Lu had 7 O at 2.19 to 2.37 Å.", "The charge +2 is stable by only 0.11 eV, which is within this method's error, so it may not be stable at all. In such a compound of W, HSE06's gap may be too wide as well as too narrow, and the levels' depths err with it.", "The remaining notes are on the crystal's structure and ground state.", "Learned potentials relaxed some other structures of this formula and put them higher, and DFT didn't calculate them, so one may still be lower.", "The ground state's band edges weren't searched for again with spin–orbit coupling, so its gap with that may be too wide."], "on_the_method": {"known_error": "This sort of defect wasn't checked systematically, but donors' levels deeper than 0.1 eV were 0.3 eV from measured ones on average, and anion vacancies' 0.5 eV."}}, "run_times": {"this_property": ["Our DFT code, r²SCAN single point (36 atoms, 24 k-points): 49 s on 4 vCPUs (Intel Xeon Platinum 8488C).", "Our DFT code, HSE06 single point with band energies (36 atoms, 12 k-points, bands at 3 k-points): 3.9 min on 16 vCPUs (AMD EPYC).", "Our DFT code, r²SCAN single point with band energies (36 atoms, 50 k-points, bands at 4 k-points): 32 s on 4 vCPUs (Intel Xeon 6975P-C).", "Our DFT code, r²SCAN DFPT Γ-point phonons, permittivity and Born charges with their ground state (36 atoms, 24 k-points, further k-points of its own for the field's response): 1.8 min on 16 vCPUs (AMD EPYC).", "pydefect, finite-size charge corrections, 26 runs: 2 to 3 s each on 4 vCPUs (AMD EPYC), summing to 64 s.", "Its runs, timed or not, include those on the perfect crystal, and the semilocal search for the defect's structures."]}}